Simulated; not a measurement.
{"formula": "Ba2NdSbO6", "space_group": "R-3", "property": "point defect", "of": {"defect": "Nd on Ba's site"}, "method": {"name": "DD-RSH-CAM supercell at one k-point, with the atoms held where r²SCAN left them after a search in PBEsol, and corrected for its size, with the 4f electrons of Nd held in the core, as many as Nd³⁺ has", "program": "Our DFT code for the hybrid's energies, with VASP 6.6.1 for the search and the defect's orbitals, our DFT code for the band gap and the permittivities, and pydefect 0.10.1 for the correction", "known_error": "This sort of defect wasn't checked systematically, but donors' levels deeper than 0.1 eV were 0.4 eV from measured ones on average, and anion vacancies' 0.2 eV; any level at which the 4f shell of Nd gains or loses an electron is missing, and so is any charge that needs one. Those checks against measurement, and any on this hybrid's levels in the notes, took its energies from VASP, and weren't repeated with our DFT code's, which are used here."}, "notes": ["Charges from +1 to −1 were calculated, in a supercell of 60 atoms whose images lie 10.5 Å apart. There, at one mean-value k-point, away from Γ, VASP relaxed twelve defect structures with PBEsol, and then, with r²SCAN, the best at each charge that the defect held. A relaxation stops, often at its first step in the second functional, once it is predicted to gain under 4 meV more in the first or 8 meV in the second, and that gain is counted. One that runs out of steps may have up to 50 meV left. The size correction (after Kumagai and Oba) uses a static permittivity of 21 to 26 by axis.", "This Nd has its usual valence at a charge of +1, so at −1 the last electrons may be trapped on the host's atoms beside it. Only the nearest neighbours are listed, so longer bonds may be left out.", "In our tests on nine oxides of Zn, Cd or main-group metals, DD-RSH-CAM's gap was always wider than the measured one, by 0.7 eV on average. So this gap may be too wide, and levels may lie nearer one edge or both than is given.", "The remaining notes are on the crystal's structure and ground state.", "Nd is calculated as trivalent, with its 4f electrons held in the core, so their moment and levels are left out. Its PAW file is pslibrary's, regenerated with an added f projector that was set by agreement with VASP.", "The gap in r²SCAN is usually too narrow, but the 4f levels that are left out, above all Pr's and Tb's, can really lie inside a wide gap, and make the real one narrower still.", "The ground state's values with spin–orbit coupling are our DFT code's without it, plus the changes that VASP finds in r²SCAN, since our DFT code can't add it with our PAW files that hold 4f electrons in the core."], "caution": "Some of these results are doubtful; see the notes after them.", "structure": {"cell": {"a": 6.087, "c": 14.798}, "sites": [["Ba", "6c", 0, 0, 0.251], ["Nd", "3a", 0, 0, 0], ["Sb", "3b", 0, 0, 0.5], ["O", "18f", 0.0273, 0.4727, 0.2443]], "relaxed_in": "r²SCAN", "starting_structure": "a calculated one from the Materials Project"}, "values": {"host_band_gap_eV": 7.14, "stable_charges": [1, -1], "transition_levels": [{"charges": "+1/-1", "above_valence_band_eV": 5.47, "below_conduction_band_eV": 1.67}]}, "ground_state": {"method": "r²SCAN", "program": "our DFT code", "energy_above_hull_meV_per_atom": 0, "magnetic_order_without_4f_moments": "none"}, "notes_on_the_results": {"notes": ["VASP then ran DD-RSH-CAM on four of the defect's structures and on the perfect cell, with the atoms held. Those are the states that were stable in r²SCAN or might become so, and the hybrid hasn't tested any other charge. The valence-band top is the perfect cell's highest level, moved by r²SCAN's step from its k-point to the true top, and the gap of 7.1 eV is DD-RSH-CAM's by our DFT code. These values leave out spin–orbit coupling, which hardly changes the ground state's gap. The 4f electrons of Nd are held in the core, so any band edge, level or trapping that they would bring is left out. DD-RSH-CAM's share of exact exchange falls from 100% at short range to 25% at long range, which is the inverse of the crystal's electronic permittivity, and is half way between at 0.3 Å. Our DFT code then ran each of VASP's DD-RSH-CAM supercells again, with its own PAW files, starting from VASP's spins, and sought no other spin. The hybrid's energies and forces, the potentials for its size corrections and the perfect cell's levels are all our DFT code's. VASP's runs give only the shapes and heights of the defect's orbitals, which decide whether a state counts, and the atoms' shares of the spin.", "As the Fermi level rises through the gap, the defect's charge goes from +1 to −1. (+1/−1) lies 5.47 eV above the valence-band top and 1.67 eV below the conduction-band bottom. It takes more than one electron at once (negative U), and there the charge 0 lies 0.75 eV higher.", "Counting from the valence-band top, the study from r²SCAN's energies, in HSE06's gap of 5.7 eV, has (+1/0) at 4.41 eV; (0/−1) at 4.54 eV. That puts (+1/0) 1.32 eV and (0/−1) 1.18 eV below HSE06's conduction-band bottom. That study's energy at a charge of 0 isn't plain r²SCAN's, whose self-interaction tends to spread a carrier. The trapped electron's energy is taken from its orbital, as calculated in the same structure without that carrier. Not all of that study's levels are settled. That study's figures are by VASP.", "At a charge of +1, it has 9 O at 2.51 to 3.37 Å, where Ba had 12 O at 2.80 to 3.30 Å (of which 3 O are now 3.38 to 3.45 Å away), and lies 0.3 Å off the site. At a charge of −1, it has 7 O at 2.16 to 2.96 Å, where Ba had 12 O at 2.80 to 3.30 Å (of which 5 O are now 3.37 to 3.79 Å away), and lies 0.3 Å off the site, and one O atom has moved 1.1 Å towards the defect's site.", "At a charge of −1, DD-RSH-CAM leaves a force of 0.8 eV/Å, net of any in the perfect cell, on an atom, so that state might gain up to some tenths of an eV by relaxing. With self-interaction taken out, the study in r²SCAN traps an electron 1.32 eV from the conduction-band bottom, at a charge of 0. Methods can differ by half an eV or more on such a carrier, even on one structure."]}, "run_times": {"this_property": ["Our DFT code, r²SCAN DFPT permittivity and Born charges with their ground state (10 atoms, 4×4×4 k-mesh, 4×4×4 k-mesh for the field's response in a reduced basis, 8×8×8 k-mesh for the sum of the electric susceptibility): 58 s on 16 vCPUs (AMD EPYC).", "Our DFT code, RPA@r²SCAN dielectric matrix at one q-point with its ground state (10 atoms, 4 k-points, 660 empty bands, 150 eV screening cutoff): 9 s on 16 vCPUs (Intel Xeon).", "Our DFT code, DD-RSH-CAM single point (10 atoms, 3×3×3 k-mesh): 15 s on 16 vCPUs (Intel Xeon).", "Our DFT code, DD-RSH-CAM's screened stand-in single point with band energies (10 atoms, 3×3×3 k-mesh, bands at 1 k-point): 19 s on 16 vCPUs (Intel Xeon).", "Our DFT code, r²SCAN single point (10 atoms, 4×4×4 k-mesh): 4 s on 4 vCPUs (AMD EPYC).", "Our DFT code, HSE06 single point with band energies (10 atoms, 3×3×3 k-mesh, bands at 1 k-point): 17 s on 16 vCPUs (Intel Xeon).", "Our DFT code, r²SCAN single point with band energies (10 atoms, 5×5×5 k-mesh, bands at 4 k-points): 8 s on 4 vCPUs (Intel Xeon).", "Our DFT code, r²SCAN DFPT Γ-point phonons, permittivity and Born charges with their ground state (10 atoms, 4×4×4 k-mesh, 4×4×4 k-mesh for the field's response in a reduced basis, 8×8×8 k-mesh for the sum of the electric susceptibility): 2.8 min on 16 vCPUs (AMD EPYC).", "pydefect, finite-size charge corrections, 23 runs: 2 to 4 s each on 4 vCPUs, summing to 54 s.", "Our DFT code, DD-RSH-CAM single point of a supercell, 5 runs (60 atoms, 1 k-point): from 2.0 min to 13 min (spin-polarised) on 4 vCPUs (Intel Xeon), summing to 41 min.", "Its runs, timed or not, include those on the perfect crystal, and the semilocal search for the defect's structures."]}}